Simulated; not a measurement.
{"formula": "Na3Fe2S4", "space_group": "Pnma", "property": "orbital make-up of the electronic states", "method": {"name": "r²SCAN, with Löwdin's projections of the states", "program": "our DFT code", "known_error": "In our tests on 61 crystals, our DFT code and VASP agreed within 0.05 eV on a centre and 1 point on a share nine times in ten, but another choice of orbitals often changes a share by 10 to 60% of itself, and typically moves a centre by 0.1 eV, or by 0.3 for an early metal's d and 0.7 for a metal's p."}, "notes": ["Our DFT code projects the states on free atoms' orbitals, made orthogonal by Löwdin's method, and our own script averages over energy, so counts and shares are approximate.", "A shell's centre is the mean energy of the middle 80% of its filled states, over all its element's atoms, and its marks are the means around their 10% and 90% points. Its count includes its share of the bonds, so a formally empty shell has one too.", "Energies are from the valence-band top, and states are counted down to −12 eV, or −17 for S 3p. A shell may have gaps between its marks, so its centre is a mean and needn't be a level. Weight in a distant band can pull a mark far out, and the centre too.", "The shares of the highest filled and the lowest empty state are means over any states that are degenerate with them. Those within 0.3 eV can differ, since a flatter band nearby can outweigh that state.", "The rest of the states lies in shells that aren't named, such as most elements' outer s, or in no orbital, as between the atoms. Most metals' empty p shells aren't projected on, so their neighbours' counts and shares take in part of that weight.", "The remaining notes are on the crystal's structure and ground state.", "A real form can lie above another if it is made at high pressure or temperature. DFT can also misrank two forms, as r²SCAN puts rutile above anatase, and hcp Co above bcc.", "r²SCAN can choose the wrong magnetic order, or give one to a crystal that really has none."], "caution": "The crystal's structure or ground state is in some doubt; see the notes after the results.", "structure": {"cell": {"a": 6.623, "b": 10.546, "c": 10.68}, "sites": [["Na", "4c", 0.0793, 0.25, 0.2343], ["Na", "8d", 0.0334, 0.086, 0.853], ["Fe", "8d", 0.0442, 0.1202, 0.5306], ["S", "4c", 0.2985, 0.25, 0.463], ["S", "4c", 0.3677, 0.25, 0.8398], ["S", "8d", 0.1671, 0.555, 0.6306]], "relaxed_in": "r²SCAN", "starting_structure": "a measured one from the Crystallography Open Database"}, "values": {"filled_shells": {"Fe 3d": {"electrons_per_atom": 6.3, "centre_eV": -3.32, "lower_mark_eV": -4.8, "upper_mark_eV": -0.5}, "S 3p": {"electrons_per_atom": 5.1, "centre_eV": -2.57, "lower_mark_eV": -4.5, "upper_mark_eV": -0.8}}, "shares_within_0.3_eV_of_the_valence_band_top_percent": {"Fe 3d": 62, "S 3p": 34, "the rest": 5}, "shares_within_0.3_eV_of_the_conduction_band_bottom_percent": {"Fe 3d": 79, "S 3p": 15, "the rest": 6}, "shares_of_the_highest_filled_state_percent": {"Fe 3d": 68, "S 3p": 27, "the rest": 5}, "shares_of_the_lowest_empty_state_percent": {"Fe 3d": 89, "S 3p": 5, "the rest": 6}}, "ground_state": {"method": "r²SCAN", "program": "our DFT code", "energy_above_hull_meV_per_atom": 8, "magnetic_order": "antiferromagnetic"}, "notes_on_the_results": {"notes": ["The remaining notes are on the crystal's structure and ground state.", "The crystal lies 8 meV per atom above another structure of this formula, one from our own calculations in space group C2/c.", "Without a U, the gap in r²SCAN of a compound with moments on an open d shell can be several times too narrow."]}, "run_times": {"this_property": ["Our DFT code, r²SCAN single point with density of states (36 atoms, 36 k-points, 324-point k-mesh for the density of states, spin-polarised): 8.6 min on 16 vCPUs (AMD EPYC)."]}}